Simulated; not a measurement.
{"formula": "Sr4GeAs4", "space_group": "P-43n", "property": "electric field gradients and quadrupole couplings", "method": {"name": "r²SCAN+rVV10", "program": "dft", "known_error": "In our tests on 74 crystals, 83 quadrupole couplings of various elements lay typically 10% from the measured ones, and within 25% four times in five, though small ones can be far off."}, "notes": ["The gradients are for atoms at rest. Vzz is the tensor's principal value of largest size. A coupling is the size of eQVzz/h, for the isotope's tabulated quadrupole moment Q (Stone, IAEA, INDC(NDS)-0833, 2021). A site's number counts its element's sites in the structure's order."], "caution": "The crystal's structure or ground state is in some doubt; see the notes after the results.", "values": {"sites": {"Sr1": {"Vzz_1e21_V_per_m2": -0.75, "asymmetry": 0.0, "isotope": "87Sr", "quadrupole_coupling_size_MHz": 5.53, "highest_NQR_line_MHz": 0.922}, "Sr2": {"Vzz_1e21_V_per_m2": -0.86, "asymmetry": 0.47, "isotope": "87Sr", "quadrupole_coupling_size_MHz": 6.32, "highest_NQR_line_MHz": 1.03}, "Ge1": {"Vzz_1e21_V_per_m2": 0.0}, "Ge2": {"Vzz_1e21_V_per_m2": 0.163, "asymmetry": 0.0, "isotope": "73Ge", "quadrupole_coupling_size_MHz": 0.773, "highest_NQR_line_MHz": 0.129}, "As1": {"Vzz_1e21_V_per_m2": 21.7, "asymmetry": 0.0, "Vzz_axis": "along ⟨111⟩ (towards a neighbouring Ge)", "isotope": "75As", "quadrupole_coupling_size_MHz": 163, "highest_NQR_line_MHz": 81.6}, "As2": {"Vzz_1e21_V_per_m2": 22.9, "asymmetry": 0.06, "Vzz_axis": "towards a neighbouring Ge", "isotope": "75As", "quadrupole_coupling_size_MHz": 172, "highest_NQR_line_MHz": 86.2}}}, "structure": {"cell": {"a": 12.785}, "sites": [["Sr", "8e", 0.1436, 0.1436, 0.1436], ["Sr", "24i", 0.0977, 0.3566, 0.8686], ["Ge", "2a", 0, 0, 0], ["Ge", "6c", 0.25, 0.5, 0], ["As", "8e", 0.3896, 0.3896, 0.3896], ["As", "24i", 0.1084, 0.3541, 0.6196]], "relaxed_in": "r²SCAN+rVV10", "starting_structure": "a calculated one from the Materials Project"}, "ground_state": {"method": "r²SCAN+rVV10", "program": "dft", "energy_above_hull_meV_per_atom": 0, "magnetic_order": "none"}, "notes_on_the_results": {"notes": ["By Löwdin's projections, As1's p orbital along the axis of Vzz holds 1.05 electrons, and the two across it 1.45 each on average; As2's p orbital along the axis of Vzz holds 1.04 electrons, and the two across it 1.45 each on average. These counts move charge from anions to cations, so they compare only between sites with like neighbours, and to about 0.03 electron. In our tests such counts followed large changes of a gradient, but not always those of about 10%.", "The remaining notes are on the crystal's structure and ground state.", "At its size, the gap in r²SCAN+rVV10 is typically 20 to 40% too narrow, by our tests, and can be under half the real one."]}, "run_times": {"this_property": ["r²SCAN+rVV10 single point with electric field gradients (72 atoms, 3×3×3 k-mesh): 74 s on 16 vCPUs (AMD EPYC).", "r²SCAN+rVV10 single point (72 atoms, 3×3×3 k-mesh): 2.4 min on 16 vCPUs (AMD EPYC).", "Together these used 59 vCPU-minutes."]}}